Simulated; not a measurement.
{"formula": "Bi2Ru2O7", "space_group": "Fd-3m", "property": "pair of antisites", "of": {"defect": "Bi and Ru on each other's sites", "charge": 0}, "method": {"name": "r²SCAN supercell, relaxed in a fixed cell", "program": "dft", "known_error": "It wasn't checked against measurement; in seven tests a larger cell changed it by up to 0.34 eV, and may change it by more where the two atoms aren't neighbours or leave their sites."}, "notes": ["The values leave out spin–orbit coupling.", "The remaining notes are on the crystal's structure and ground state.", "Without a U, r²SCAN can turn an insulating oxide or halide with moments into a metal.", "The magnetic orders were compared without spin–orbit coupling, which is strong on Ru, and can change which is lowest.", "r²SCAN can give a metal moments that are too large, or that the real one lacks, and can choose the wrong order."], "caution": "The crystal's structure or ground state is in some doubt; see the notes after the results.", "values": {"energy_to_exchange_two_nearby_atoms_eV": null}, "structure": {"origin_choice": 2, "cell": {"a": 10.333}, "sites": [["Bi", "16c", 0, 0, 0], ["Ru", "16d", 0.5, 0.5, 0.5], ["O", "8a", 0.125, 0.125, 0.125], ["O", "48f", 0.4221, 0.125, 0.125]], "relaxed_in": "r²SCAN", "starting_structure": "a calculated one from the Materials Project"}, "ground_state": {"method": "r²SCAN", "program": "dft", "energy_above_hull_meV_per_atom": 8, "magnetic_order": "antiferromagnetic"}, "notes_on_the_results": {"notes": ["Its energy isn't settled. The crystal itself has a lower form, into which the defect lets it relax. With both atoms back on their own sites, the supercell of 88 atoms relaxes to 3 meV per atom under the crystal, or 0.28 eV in all. There Bi has moved furthest, by 0.24 Å, and to within 0.1 Å the space group is Ima2. In a metal, so small a gain may come from the sampling of k-points. In a supercell of 88 atoms that repeats every 10.3 Å, the calculation gave 2.29 eV for the exchange of Bi–Ru (3.65 Å). The swap is set against the supercell relaxed without it, which lies 0.28 eV under the undistorted crystal. The cell's net moment changed by 0.09 μB. A lone swap's energy in this crystal may be very different, so nothing here counts as a value. A learned potential (PET-OMat) gave DFT its first guess.", "The remaining notes are on the crystal's structure and ground state.", "One compound that might be among its lowest competing phases, Bi₁₅Ru₁₆O₅₅ (from the Materials Project, space group Cm, with 172 atoms in its primitive cell), went uncalculated, so the energy above the hull may be too low.", "In its magnetic order, a distortion shifts atoms by up to 0.01 Å, which is averaged out in the structure that is given."]}, "run_times": {"this_property": ["The learned potential PET-OMat, relaxations of a supercell with an antisite pair (88 atoms, 1 defect position): 53 s on 16 vCPUs (Intel Xeon).", "r²SCAN relaxation in a fixed cell, 2 runs (88 atoms, 3×3×3 k-mesh, spin-polarised): 8.2 min (8 steps) and 8.4 min (9 steps) on 16 vCPUs (AMD EPYC).", "r²SCAN single point, 3 runs (spin-polarised): from 13 s (22 atoms, 108 k-points) to 2.5 min (88 atoms, 3×3×3 k-mesh) on 16 vCPUs (AMD EPYC), summing to 3.4 min.", "r²SCAN single point, 2 runs (88 atoms, 128 k-points, spin-polarised): 6.0 to 15 min each on 32 vCPUs.", "Together these used 17 vCPU-hours.", "Its runs, timed or not, include those on the perfect crystal."]}}